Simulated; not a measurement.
{"material": "amorphous Si₇₀Y₃₀ oxide", "family": "silicate glasses and oxynitrides", "design": {"base": "Si", "second": "Y", "second_percent": 30, "third": null, "third_percent": 0, "fourth": null, "fourth_percent": 0, "nitrogen": 0}, "nominal_atomic_percent": {"O": 64.91, "Si": 24.56, "Y": 10.53}, "method": "The learned potential PET-MAD-S 1.6 cooled 6 melts of about 98 atoms (starting temperature 4000 to 4400 K) at 87 to 96 K/ps, with its pressure corrected to DFT's, to 45% of their starting temperature, and then to 300 K in a few ps. r²SCAN+rVV10 then relaxed each glass's atoms and volume at 0 K. Springs kept the hot anions from pairing. So fast a quench leaves more disorder than a real glass has, and the composition may really crystallise or unmix. VASP then calculated the cells in r²SCAN+rVV10 at one k-point, without spin. A cell counts as relaxed if no force is over 0.15 eV/Å. A learned potential proposes how the ions follow a strain or a field, and directions in which it slides are pinned. That can leave one cell's modulus a fifth too high. The moduli are Voigt's averages, an upper bound. Neighbours are counted within 1.32 times the cation's usual distance to its three nearest anions, and their means are over the cations. The mean bond length averages each kind of bond's median. The formation energy is from the elements' crystals and molecules, whose runs had their own cutoff and k-meshes, with no correction. The electrons' responses are plain r²SCAN's. The spectrum is of independent electrons on a finer mesh, with the empty bands raised by HSE06's shift. Tauc's line is fitted where α is 30,000 to 200,000 per cm, and no gap is given where it ends well below the cells' lowest transitions. The index is at 633 nm, from ε∞ in a finite field, with that spectrum's dispersion.", "check_against_measurements": {"summary": "Against measurements on dense films and bulk glasses of oxides and oxynitrides, this method's mean error, and its root-mean-square error in a change, were: density 1% low and 5% (45 cases); Young's modulus 18% low and 21% (29 cases); index 1% high and 3% (34 cases); dielectric constant κ 3% low and 37% (76 cases); Tauc gap 13% low and 23% (31 cases, and 1 with no value). Over amorphous materials of all sorts, they were 1% high and 2% for 50 bond lengths, and 1% high and 13% for 53 coordination numbers. No formation energy or thermal conductivity was compared.", "properties": {"density": {"bar": "met", "least_change_taken_as_resolved": "12%"}, "Young's modulus": {"bar": "missed, with an error in a change of 21% (23% among films), against a bar of 11% and 64% for predicting no change", "least_change_taken_as_resolved": "26%"}, "refractive index": {"bar": "missed, with an error in a change of 4.1% among films, against a bar of 3.5% and 19% for predicting no change", "least_change_taken_as_resolved": "7%"}, "dielectric constant κ": {"bar": "missed, with an error in a change of 37% (45% among films), against a bar of 15% and 90% for predicting no change", "least_change_taken_as_resolved": "57%"}, "Tauc gap": {"bar": "missed, with an error in a change of 23%, against a bar of 9% and 39% for predicting no change", "least_change_taken_as_resolved": "26%"}, "mean bond length": {"bar": "missed, with an error in a change of 2.7% among films, against a bar of 2% and 22% for predicting no change", "least_change_taken_as_resolved": "4%"}, "mean coordination number": {"bar": "missed, with an error in a change of 13% (15% among films), against a bar of 10% and 69% for predicting no change", "least_change_taken_as_resolved": "17%"}}}, "density_g_per_cm3": {"mean": 3.259, "standard_error": 0.048, "cells": 6}, "youngs_modulus_gpa": {"mean": 79.232, "standard_error": 5.208, "cells": 5}, "refractive_index": {"mean": 1.635, "standard_error": 0.01, "cells": 4}, "static_dielectric_constant": {"mean": 7.622, "standard_error": 0.144, "cells": 4}, "tauc_gap_ev": {"mean": 6.69, "standard_error": 0.076, "cells": 4}, "mean_coordination": {"mean": 4.729, "standard_error": 0.04, "cells": 6}, "mean_bond_length_angstrom": {"mean": 1.904, "standard_error": 0.009, "cells": 6}, "formation_energy_ev_per_atom": {"mean": -3.225, "standard_error": 0.009, "cells": 6}, "reuss_lower_bound_on_youngs_modulus_gpa": 71.151, "neighbours": {"O": {"Si": {"number": 1.522, "median_distance_angstrom": 1.625}, "Y": {"number": 1.034, "median_distance_angstrom": 2.315}}, "Si": {"O": {"number": 4.021, "median_distance_angstrom": 1.625}}, "Y": {"O": {"number": 6.387, "median_distance_angstrom": 2.315}}}, "spectrum": {"note": "Near and below the gap it includes the defect states that so fast a quench leaves.", "photon_energy_ev": [5.7, 6.2, 6.7, 7.2, 7.7, 8.2, 8.7, 9.2, 9.7], "epsilon_2": [0.0, 0.004, 0.033, 0.142, 0.441, 0.945, 1.661, 1.982, 2.213]}, "notes_on_the_results": {"remarks": ["Cell 6 gave no elastic constants. They came out unstable, which this method's noise can cause.", "HSE06's highest filled and lowest empty levels at Γ, which may be a defect's, lie 5.71, 6.32, 5.99, 6.05 eV apart in the cells. It puts the six levels on each side of the gap 1.20 eV further apart, on average, than r²SCAN does.", "Tauc's line is fitted to the cells' mean r²SCAN spectrum of independent electrons, raised by that much, where α is 30,000 to 200,000 cm⁻¹. α first reaches 10,000 cm⁻¹ at 6.90 eV and 100,000 cm⁻¹ at 7.80 eV.", "The cells' own indices are 1.629, 1.654, 1.611, 1.648, and those cells' mean density is 3.205 g/cm³."]}, "run_times": ["melt and quench on the learned potential PET-MAD-S 1.6 (with VASP's single points, to correct its pressure), 6 runs (97 to 102 atoms): 4,743 to 5,230 s each on 4 vCPUs (Intel Xeon).", "r²SCAN+rVV10 relaxation in VASP, 6 runs (97 to 102 atoms): 243 to 2,126 s each on 16 vCPUs (AMD EPYC, Intel Xeon).", "r²SCAN response to a field in VASP, 4 runs (97 atoms): 1,124 to 2,224 s each on 16 vCPUs (AMD EPYC).", "r²SCAN+rVV10 force constants in VASP, 4 runs (97 atoms): 371 to 760 s each on 16 vCPUs (AMD EPYC, Intel Xeon).", "r²SCAN+rVV10 elastic constants in VASP, 5 runs (97 to 102 atoms): 718 to 1,351 s each on 16 vCPUs (AMD EPYC).", "HSE06 levels in VASP, 4 runs (97 atoms): 129 to 435 s each on 16 vCPUs (AMD EPYC, Intel Xeon).", "r²SCAN optical spectrum in VASP, 4 runs (97 atoms): 457 to 766 s each on 16 vCPUs (AMD EPYC, Intel Xeon).", "r²SCAN response to a field in VASP (again, by damped steps, as the Born charges had missed their sum rule) (97 atoms): 3,181 s on 16 vCPUs (AMD EPYC).", "r²SCAN+rVV10 elastic constants in VASP, with no result: 1,025 s on 16 vCPUs (Intel Xeon)."]}